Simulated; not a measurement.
{"material": "amorphous SiO₂/largely crystalline HfO₂ with an oxide layer of 50% Ce and 50% Sr", "family": "dipole layers between amorphous silica and largely crystalline hafnia", "design": {"dopant": "Sr", "codopant": "Ce", "share": 50}, "added_cations_1e14_per_cm2": {"Ce": 3.63, "Sr": 3.63}, "method": "Learned potentials made this structure. NEP89 quenched the two films, and PET-MAD relaxed them, and then, with every mass set to 25 u, melted the middle of the stack at 5000 K, held it at 3200 K for 4.5 ps, cooled it to 1400 K in 9 ps and then to 100 K, and relaxed it. r²SCAN at 500 eV (PAW, Γ point, dipole correction) then relaxed it for up to 12 steps, towards 0.12 eV/Å. Atoms tagged 0 stayed where the potentials put them, and those tagged 2 moved as one body. The undoped stacks' and crystalline oxides' values were calculated beforehand in the DFT code, with the same PAW files. A threshold shift is the vacuum step of a blank, which is the same stack with a layer of HfO₂, less this stack's.", "check_against_measurements": "This method missed its check: for six elements, differences between mean shifts were 0.32 V off, where 0.25 was allowed and predicting no change gives 0.44. That supports a large change's direction, and not its size. The other quantities are unchecked. No measured shift was compared for Ce. Measured with Sr alone, in other stacks: the most negative of five caps of unknown dose (Kirsch et al., Applied Physics Letters, 2008), whose shifts were 0.25 to 0.6 V in size (Sivasubramani et al., VLSI Symposium 2007).", "limits": "There is no silicon channel, gate metal or fixed charge, and the layer was put at the interface by hand. The potentials have no explicit long-range electrostatics. PET-MAD's energies favour large dipoles more than r²SCAN's do, so it probably exaggerates differences between layers. The slab's free faces can set its gap. The melt's height is fixed by an assumed volume for each oxide, which the added thickness mostly repeats.", "note": "This is one small glass. Its step scatters from glass to glass by 0.6 to 1.2 V, depending on the layer, so only the mean of many is a prediction. A state's shares are as the DFT code divides it among the atoms, and another division would give other shares.", "zero_of_the_shifts": "The blank only adds HfO₂ to HfO₂, which should shift nothing, yet its vacuum step lies 0.26 ± 0.05 V from that of the stack with no layer, for an unknown cause. So the zero of these shifts is unsure by about that much, and those from the blank were mostly more negative than the measured ones.", "threshold_shift_of_all_cells_V": {"mean": -0.709, "standard_error": 0.071, "cells": 123, "mean_from_the_stack_with_no_layer": -0.44}, "r2SCAN": {"vacuum_step_hafnia_less_silica_eV": -0.683, "slab_gap_eV": 1.253, "highest_filled_state_shares": {"O": 0.94, "Si": 0.01, "Hf": 0.04, "Ce": 0.01, "Sr": 0.0}, "lowest_empty_state_shares": {"O": 0.03, "Si": 0.0, "Hf": 0.0, "Ce": 0.97, "Sr": 0.0}, "threshold_shift_V": -0.861, "largest_force_left_eV_per_angstrom": 0.399, "dopants": {"Ce": {"effective_coordination_number": 4.56, "oxygen_bond_angstrom": 2.21, "share_of_its_oxygens_on_Si": 0.52, "share_of_its_oxygens_on_Hf": 0.48}, "Sr": {"effective_coordination_number": 5.35, "oxygen_bond_angstrom": 2.507, "share_of_its_oxygens_on_Si": 0.63, "share_of_its_oxygens_on_Hf": 0.42}}, "Si_O_Si_bridges": 38, "oxygens_on_one_Si": 20, "O_O_bonds": 0}, "structure_from_the_learned_potentials": {"cell_angstrom": [10.5, 10.5, 29.0], "elements": "O Si Si Si O O O Si O O O O O O O Si O O Si Si O O Si O O Si O O Si O Si O Si O Si O O O Si O O O O O Si Si O O O Si O O O O Si O O Si O O O O O Si O Si O Si Si Si O O O O O Hf O Hf O O Hf Hf Hf Hf Hf O O O Hf O O O O Hf O Hf O O O O O O O O O O O O O Hf O Hf Hf O Hf Hf O O O O Hf Hf O O O Hf O O Hf O Hf Hf Hf O O O Hf O O O O Hf O O O Ce O O O Ce Sr O O Ce Sr O Ce O O Sr Sr O O O", "tags": "11101010011010101100010010001110100001111110111101101010100001010011101011112111111121212122222122121222122212212221111121112221112222112212212111111111111111111111", "positions_angstrom": [[4.034, 10.291, 13.48], [7.582, 9.704, 9.975], [3.77, 9.077, 12.471], [6.634, 8.382, 7.317], [8.996, 1.792, 12.057], [3.826, 2.789, 8.632], [9.147, 9.308, 9.773], [9.465, 2.589, 8.084], [0.504, 2.255, 7.62], [6.802, 3.0, 14.736], [2.42, 8.195, 12.724], [0.215, 10.23, 7.578], [5.05, 8.049, 12.517], [9.564, 5.928, 5.897], [7.437, 0.79, 10.035], [0.152, 10.073, 5.942], [3.759, 1.779, 10.932], [7.046, 3.182, 10.714], [8.408, 1.641, 5.648], [4.251, 2.934, 7.092], [5.741, 6.997, 7.318], [7.182, 9.192, 11.446], [5.97, 5.375, 7.239], [7.142, 5.053, 6.176], [6.655, 5.703, 11.11], [5.689, 0.572, 5.91], [8.088, 7.968, 6.773], [10.138, 7.206, 8.207], [2.672, 0.595, 10.972], [4.199, 2.508, 14.485], [6.187, 4.447, 10.235], [8.391, 1.663, 7.282], [3.433, 3.19, 10.176], [6.766, 9.087, 8.759], [2.854, 0.858, 5.955], [1.548, 0.157, 5.283], [4.211, 0.313, 5.24], [1.482, 0.729, 9.807], [9.936, 7.83, 9.698], [8.906, 4.964, 12.394], [4.622, 4.241, 10.659], [10.342, 10.247, 18.034], [2.038, 3.704, 10.755], [4.683, 4.481, 6.792], [8.104, 6.157, 11.7], [6.61, 8.462, 12.779], [2.379, 9.732, 15.424], [9.392, 2.473, 9.669], [3.076, 2.492, 6.03], [2.575, 8.24, 16.006], [0.713, 8.197, 10.558], [6.43, 4.784, 8.675], [8.913, 6.836, 10.49], [9.149, 4.119, 7.688], [8.301, 6.836, 18.987], [2.651, 0.53, 7.566], [1.509, 5.627, 12.88], [9.586, 7.378, 6.674], [9.504, 0.503, 5.249], [8.792, 3.213, 5.249], [6.974, 1.133, 5.059], [6.788, 9.423, 14.036], [6.045, 9.573, 6.404], [5.421, 2.826, 15.565], [5.433, 1.809, 6.946], [8.686, 4.574, 6.194], [1.803, 0.648, 12.366], [8.2, 2.056, 10.695], [1.361, 7.136, 13.409], [1.196, 0.878, 8.199], [10.079, 3.969, 14.661], [10.424, 8.464, 5.777], [8.488, 2.789, 20.302], [4.942, 2.579, 20.289], [1.346, 2.478, 20.116], [6.651, 3.746, 19.765], [10.16, 1.201, 22.126], [3.151, 3.852, 19.764], [4.984, 7.825, 20.349], [1.46, 10.23, 19.982], [2.724, 1.054, 14.455], [10.234, 3.739, 19.642], [10.233, 9.152, 19.765], [6.512, 9.055, 19.852], [6.66, 4.98, 23.514], [1.744, 1.669, 16.261], [4.912, 8.932, 23.879], [10.387, 7.767, 13.262], [4.912, 7.564, 22.408], [8.226, 0.034, 16.389], [3.156, 3.729, 21.928], [6.66, 6.447, 22.12], [10.164, 3.729, 21.932], [10.16, 4.978, 23.517], [3.158, 1.2, 22.123], [1.532, 1.036, 18.399], [4.907, 3.682, 23.879], [1.413, 8.928, 23.88], [3.288, 7.051, 18.695], [10.159, 6.448, 22.124], [9.769, 7.4, 18.46], [1.412, 3.682, 23.891], [1.409, 0.871, 23.941], [8.41, 0.875, 23.94], [1.778, 2.864, 13.785], [8.407, 6.126, 23.938], [6.667, 3.727, 21.931], [4.911, 0.873, 23.933], [4.964, 4.784, 19.007], [4.911, 2.314, 22.408], [6.668, 8.977, 21.925], [4.891, 1.158, 18.532], [1.41, 7.563, 22.406], [1.409, 6.125, 23.938], [8.411, 7.565, 22.406], [1.299, 6.421, 18.644], [6.342, 10.125, 18.091], [6.997, 7.573, 18.328], [4.884, 10.302, 20.097], [2.53, 4.765, 17.983], [10.16, 10.225, 23.512], [3.243, 8.898, 19.734], [1.308, 7.767, 20.235], [1.537, 8.026, 17.252], [3.162, 6.449, 22.124], [6.663, 10.228, 23.51], [10.162, 8.978, 21.924], [8.408, 10.23, 19.762], [8.477, 0.936, 18.153], [8.339, 7.735, 20.369], [1.41, 2.316, 22.415], [8.412, 2.318, 22.413], [3.159, 10.225, 23.51], [8.415, 3.683, 23.89], [10.106, 10.379, 13.9], [10.112, 2.263, 18.164], [3.159, 4.977, 23.515], [6.664, 1.199, 22.121], [5.351, 4.346, 16.254], [4.912, 6.125, 23.941], [8.414, 8.932, 23.882], [4.11, 5.671, 17.187], [3.16, 8.977, 21.923], [0.035, 4.885, 17.874], [6.828, 2.251, 18.452], [0.304, 3.703, 12.563], [3.505, 9.7, 10.965], [5.231, 1.528, 16.521], [1.723, 7.246, 14.979], [1.213, 3.811, 16.124], [7.978, 5.162, 14.834], [3.203, 2.328, 18.446], [1.356, 5.019, 20.157], [0.037, 9.676, 12.142], [7.979, 1.078, 14.175], [2.898, 4.987, 15.601], [6.542, 8.862, 16.273], [3.253, 10.278, 18.169], [7.546, 7.12, 12.92], [3.665, 4.554, 13.279], [10.099, 8.849, 15.886], [4.108, 7.619, 16.193], [7.869, 7.496, 15.813], [8.129, 5.245, 19.259]]}, "structure_after_r2SCAN": {"cell_angstrom": [10.5, 10.5, 29.0], "elements": "O Si Si Si O O O Si O O O O O O O Si O O Si Si O O Si O O Si O O Si O Si O Si O Si O O O Si O O O O O Si Si O O O Si O O O O Si O O Si O O O O O Si O Si O Si Si Si O O O O O Hf O Hf O O Hf Hf Hf Hf Hf O O O Hf O O O O Hf O Hf O O O O O O O O O O O O O Hf O Hf Hf O Hf Hf O O O O Hf Hf O O O Hf O O Hf O Hf Hf Hf O O O Hf O O O O Hf O O O Ce O O O Ce Sr O O Ce Sr O Ce O O Sr Sr O O O", "tags": "11101010011010101100010010001110100001111110111101101010100001010011101011112111111121212122222122121222122212212221111121112221112222112212212111111111111111111111", "positions_angstrom": [[4.126, 10.082, 13.278], [7.632, 9.632, 9.993], [3.866, 8.925, 12.204], [6.634, 8.382, 7.317], [8.973, 1.846, 12.085], [3.826, 2.789, 8.632], [9.162, 9.073, 9.905], [9.465, 2.589, 8.084], [0.504, 2.255, 7.62], [7.009, 2.679, 14.765], [2.482, 8.059, 12.311], [0.215, 10.23, 7.578], [5.122, 7.875, 12.266], [9.564, 5.928, 5.897], [7.64, 0.715, 9.967], [0.152, 10.073, 5.942], [3.719, 1.723, 10.935], [6.949, 3.026, 10.607], [8.408, 1.641, 5.648], [4.251, 2.934, 7.092], [5.741, 6.997, 7.318], [7.152, 9.274, 11.491], [5.97, 5.375, 7.239], [7.142, 5.053, 6.176], [6.604, 5.466, 11.254], [5.689, 0.572, 5.91], [8.088, 7.968, 6.773], [10.138, 7.206, 8.207], [2.683, 0.493, 10.91], [4.386, 2.192, 14.474], [6.117, 4.342, 10.214], [8.391, 1.663, 7.282], [3.377, 3.121, 10.158], [6.766, 9.087, 8.759], [2.854, 0.858, 5.955], [1.548, 0.157, 5.283], [4.211, 0.313, 5.24], [1.463, 0.65, 9.79], [9.84, 7.567, 9.731], [8.993, 4.832, 12.392], [4.546, 4.184, 10.639], [10.591, 9.825, 18.011], [1.903, 3.504, 10.606], [4.683, 4.481, 6.792], [8.102, 5.937, 11.67], [6.633, 8.323, 12.697], [2.626, 9.224, 15.299], [9.412, 2.527, 9.679], [3.076, 2.492, 6.03], [3.018, 7.706, 15.717], [0.608, 7.685, 10.672], [6.43, 4.784, 8.675], [8.738, 6.531, 10.308], [9.149, 4.119, 7.688], [8.531, 6.444, 18.949], [2.651, 0.53, 7.566], [1.732, 5.339, 12.653], [9.586, 7.378, 6.674], [9.504, 0.503, 5.249], [8.792, 3.213, 5.249], [6.974, 1.133, 5.059], [6.721, 9.121, 14.069], [6.045, 9.573, 6.404], [5.607, 2.513, 15.554], [5.433, 1.809, 6.946], [8.686, 4.574, 6.194], [1.836, 0.385, 12.309], [8.229, 2.035, 10.687], [1.831, 6.832, 13.219], [1.196, 0.878, 8.199], [10.313, 3.729, 14.6], [10.424, 8.464, 5.777], [8.682, 2.392, 20.266], [5.133, 2.205, 20.24], [1.552, 2.121, 20.094], [6.854, 3.346, 19.751], [10.352, 0.812, 22.097], [3.316, 3.449, 19.748], [5.178, 7.43, 20.303], [1.633, 9.885, 20.006], [2.893, 0.779, 14.385], [10.416, 3.371, 19.621], [10.42, 8.779, 19.768], [6.7, 8.657, 19.812], [6.852, 4.591, 23.485], [1.918, 1.234, 16.182], [5.104, 8.543, 23.85], [10.912, 7.463, 13.645], [5.104, 7.175, 22.379], [8.424, -0.288, 16.361], [3.348, 3.34, 21.899], [6.852, 6.058, 22.091], [10.356, 3.34, 21.902], [10.352, 4.589, 23.488], [3.35, 0.811, 22.094], [1.731, 0.644, 18.403], [5.099, 3.294, 23.85], [1.605, 8.539, 23.851], [3.409, 6.809, 18.62], [10.351, 6.059, 22.095], [9.99, 7.022, 18.401], [1.604, 3.293, 23.862], [1.601, 0.482, 23.912], [8.602, 0.486, 23.911], [1.964, 2.572, 13.738], [8.598, 5.737, 23.909], [6.859, 3.338, 21.902], [5.103, 0.484, 23.904], [5.185, 4.424, 18.982], [5.103, 1.925, 22.378], [6.86, 8.588, 21.896], [5.076, 0.784, 18.493], [1.602, 7.174, 22.376], [1.601, 5.736, 23.909], [8.603, 7.176, 22.377], [1.484, 6.053, 18.557], [6.454, 9.692, 18.031], [7.217, 7.15, 18.284], [5.097, 9.933, 20.076], [2.753, 4.426, 18.038], [10.352, 9.836, 23.482], [3.443, 8.555, 19.738], [1.483, 7.406, 20.16], [1.802, 7.107, 16.651], [3.354, 6.06, 22.095], [6.854, 9.84, 23.481], [10.354, 8.589, 21.895], [8.584, 9.834, 19.688], [8.691, 0.578, 18.115], [8.552, 7.344, 20.325], [1.601, 1.927, 22.386], [8.604, 1.929, 22.384], [3.351, 9.836, 23.481], [8.607, 3.294, 23.86], [10.138, 10.074, 13.847], [10.33, 1.874, 18.13], [3.351, 4.588, 23.486], [6.856, 0.81, 22.091], [5.522, 4.046, 16.202], [5.104, 5.736, 23.912], [8.606, 8.543, 23.852], [4.335, 5.326, 17.254], [3.351, 8.588, 21.894], [0.235, 4.461, 17.822], [7.03, 1.85, 18.43], [0.442, 3.482, 12.501], [3.592, 9.648, 10.745], [5.413, 1.223, 16.514], [3.03, 6.776, 14.331], [1.387, 3.42, 16.13], [8.216, 4.828, 14.85], [3.376, 1.959, 18.393], [1.498, 4.675, 20.117], [0.231, 9.231, 12.214], [8.012, 0.708, 14.069], [3.039, 4.598, 15.688], [6.782, 8.444, 16.26], [3.414, 9.904, 18.164], [7.703, 7.086, 12.773], [3.867, 4.386, 13.46], [10.399, 8.574, 15.869], [4.54, 7.252, 16.255], [8.175, 7.166, 15.734], [8.375, 4.854, 19.243]]}, "run_times": ["melt and quench of 2 cells with the learned potential PET-MAD, 64 runs (164 atoms): 2,319 to 6,924 s each on 4 vCPUs (AMD EPYC, Intel Xeon).", "r²SCAN relaxation, 128 runs (164 atoms): 512 to 8,379 s each on 16 vCPUs (AMD EPYC, Intel Xeon).", "HSE06 single point, 4 runs (164 atoms): 915 to 1,430 s each on 16 vCPUs (Intel Xeon)."]}